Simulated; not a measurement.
{"formula": "Rb8Tl11", "space_group": "R-3c", "property": "electric field gradients and quadrupole couplings", "method": {"name": "r²SCAN", "program": "dft", "known_error": "In our tests on 74 crystals, none a known magnet or with a U, 83 quadrupole couplings lay typically 10% from the measured ones, but small ones can be far off, and in four salts with nearly degenerate d orbitals Fe's Mössbauer splittings were mostly 1.6 to 3 times too large."}, "notes": ["The gradients are for atoms at rest. Vzz is the tensor's principal value of largest size. A coupling is the size of eQVzz/h, for the isotope's tabulated quadrupole moment Q (Stone, IAEA, INDC(NDS)-0833, 2021). A site's number counts its element's sites in the structure's order.", "Spin–orbit coupling is left out, which can move the gradients at and beside Tl. In our tests it moved some heavy elements' by next to nothing, and Bi's in Bi₂Se₃ by over half.", "We haven't compared a gradient at Tl1, Tl2 and Tl3 with measurement, so the known error doesn't cover it.", "The gradients are those of the magnetic state, whose order, uneven filling of the orbitals or slight distortion can give a site a gradient or an asymmetry that the structure's symmetry forbids. Where it makes a site's atoms differ, the largest is given. An NQR line leaves out the hyperfine field of that order, which would split it."], "caution": "Some of these results are doubtful; see the notes after them.", "structure": {"cell": {"a": 10.4, "c": 52.963}, "sites": [["Rb", "12c", 0, 0, 0.0785], ["Rb", "36f", 0.0327, 0.3011, 0.1446], ["Tl", "12c", 0, 0, 0.1997], ["Tl", "18e", 0.788, 0, 0.25], ["Tl", "36f", 0.0067, 0.2893, 0.2194]], "relaxed_in": "r²SCAN", "starting_structure": "a calculated one from the Materials Project"}, "values": {"sites": {"Rb1": {"Vzz_1e21_V_per_m2": 4.24, "asymmetry": 0.0, "Vzz_axis": "along c", "isotope": "87Rb", "quadrupole_coupling_size_MHz": 13.7, "highest_NQR_line_MHz": 6.85}, "Rb2": {"Vzz_1e21_V_per_m2": 3.04, "asymmetry": 0.96, "Vzz_axis": "at 78° to its shortest bond (to Tl)", "isotope": "87Rb", "quadrupole_coupling_size_MHz": 9.82, "highest_NQR_line_MHz": 5.62}, "Tl1": {"Vzz_1e21_V_per_m2": -1.73, "asymmetry": 0.0}, "Tl2": {"Vzz_1e21_V_per_m2": 21.9, "asymmetry": 0.65}, "Tl3": {"Vzz_1e21_V_per_m2": -17.1, "asymmetry": 0.36}}}, "ground_state": {"method": "r²SCAN", "program": "dft", "energy_above_hull_meV_per_atom": 0, "magnetic_order": "ferromagnetic", "kind_of_order_is_decided_in_this_method": false}, "notes_on_the_results": {"notes": ["At Tl1, Tl2 and Tl3, a coarser mesh of k-points may change the gradient by up to a quarter, or by 0.04 × 10²¹ V/m² where it is small.", "Where the asymmetry is near 1, Vzz's sign and axis say little.", "The remaining notes are on the crystal's structure and ground state.", "The magnetic order is undecided, since the lowest states are too close to rank with confidence. DFT often gives a metal weak moments that the real one lacks, so this one's may not be real.", "The moments vanish in a run with spin–orbit coupling, so the magnetic order that is given may exist only without it."]}, "run_times": {"this_property": ["r²SCAN single point with electric field gradients, 2 runs (38 atoms, spin-polarised): 71 s (32 k-points) and 3.2 min (64 k-points) on 16 vCPUs."]}}